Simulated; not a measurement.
{"formula": "K2MgH4", "space_group": "I4/mmm", "property": "Bader charges", "method": {"name": "r²SCAN, with Bader's analysis of the density", "program": "our DFT code", "known_error": "In our tests on over 100 crystals, our DFT code's and VASP's mean charges of an element differed by 0.01 e in the median, and by about 0.3 e at most, in perchlorates, where our DFT code's match a calculation with all the electrons."}, "notes": ["A Bader charge is not an oxidation state: in a salt it's usually smaller, and in an alloy it also counts how the atoms share the space.", "Our own script averages the atoms' charges, and gives any maximum of the density on a bond between two like atoms of a non-metal or metalloid to those atoms.", "The remaining notes are on the crystal's structure and ground state.", "The gap in r²SCAN is typically 20 to 30% too narrow, by our tests."], "structure": {"cell": {"a": 4.009, "c": 13.529}, "sites": [["K", "4e", 0, 0, 0.3558], ["Mg", "2a", 0, 0, 0], ["H", "4c", 0, 0.5, 0], ["H", "4e", 0, 0, 0.1479]], "relaxed_in": "r²SCAN", "starting_structure": "a measured one, of the deuterated compound, from the Crystallography Open Database"}, "values": {"mean_charges_e": {"K": 0.79, "Mg": 1.65, "H": -0.81}, "mean_basin_volumes_Å3": {"K": 21.6, "Mg": 6.0, "H": 14.9}}, "ground_state": {"method": "r²SCAN", "program": "our DFT code", "energy_above_hull_meV_per_atom": 0, "magnetic_order": "none"}, "run_times": {"this_property": ["Our DFT code, r²SCAN single point with Bader charges (7 atoms, 400 k-points): 5 s on 4 vCPUs (AMD EPYC)."]}}